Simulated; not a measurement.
{"material": "amorphous SiO₂/largely crystalline HfO₂ with an oxide layer of Th", "family": "dipole layers between amorphous silica and largely crystalline hafnia", "design": {"dopant": "Th", "codopant": null, "share": 50}, "added_cations_1e14_per_cm2": {"Th": 7.26}, "method": "Learned potentials made this structure. NEP89 quenched the two films, and PET-MAD relaxed them, and then, with every mass set to 25 u, melted the middle of the stack at 5000 K, held it at 3200 K for 4.5 ps, cooled it to 1400 K in 9 ps and then to 100 K, and relaxed it. r²SCAN at 500 eV (PAW, Γ point, dipole correction) then relaxed it for up to 12 steps, towards 0.12 eV/Å. Atoms tagged 0 stayed where the potentials put them, and those tagged 2 moved as one body. The undoped stacks' and crystalline oxides' values were calculated beforehand in the DFT code, with the same PAW files. A threshold shift is the vacuum step of a blank, which is the same stack with a layer of HfO₂, less this stack's.", "check_against_measurements": "This method missed its check: for six elements, differences between mean shifts were 0.32 V off, where 0.25 was allowed and predicting no change gives 0.44. That supports a large change's direction, and not its size. The other quantities are unchecked. No measured shift was compared for Th.", "limits": "There is no silicon channel, gate metal or fixed charge, and the layer was put at the interface by hand. The potentials have no explicit long-range electrostatics. PET-MAD's energies favour large dipoles more than r²SCAN's do, so it probably exaggerates differences between layers. The slab's free faces can set its gap. The melt's height is fixed by an assumed volume for each oxide, which the added thickness mostly repeats.", "note": "This is one small glass. Its step scatters from glass to glass by 0.6 to 1.2 V, depending on the layer, so only the mean of many is a prediction. A state's shares are as the DFT code divides it among the atoms, and another division would give other shares.", "zero_of_the_shifts": "The blank only adds HfO₂ to HfO₂, which should shift nothing, yet its vacuum step lies 0.26 ± 0.05 V from that of the stack with no layer, for an unknown cause. So the zero of these shifts is unsure by about that much, and those from the blank were mostly more negative than the measured ones.", "threshold_shift_of_all_cells_V": {"mean": -0.469, "standard_error": 0.066, "cells": 127, "mean_from_the_stack_with_no_layer": -0.197}, "r2SCAN": {"vacuum_step_hafnia_less_silica_eV": 0.272, "slab_gap_eV": 3.293, "highest_filled_state_shares": {"O": 0.95, "Si": 0.0, "Hf": 0.05, "Th": 0.0}, "lowest_empty_state_shares": {"O": 0.59, "Si": 0.36, "Hf": 0.0, "Th": 0.05}, "threshold_shift_V": -1.501, "largest_force_left_eV_per_angstrom": 0.114, "dopants": {"Th": {"effective_coordination_number": 5.09, "oxygen_bond_angstrom": 2.294, "share_of_its_oxygens_on_Si": 0.46, "share_of_its_oxygens_on_Hf": 0.54}}, "Si_O_Si_bridges": 38, "oxygens_on_one_Si": 19, "O_O_bonds": 0}, "structure_from_the_learned_potentials": {"cell_angstrom": [10.5, 10.5, 30.0], "elements": "O Si O O Si Si O O O O O Si O Si O Si O O Si O O O O Si Si O Si O Si O Si O O O Si Si O O Si O O O Si O Si O Si Si Si O O O Si Si O O O Si O O O O O O O Si O O O O O O O O O Hf Hf O O O O O O O O Hf O O O O O O O Hf O O O O O O Hf Hf O O O O Hf O Hf Hf O O O Hf Hf O O O O Hf O O O Hf O Hf O O O Hf Hf Hf O Hf O Hf O Hf Hf Hf Hf O O Hf O O O Th O Th Th O O O O Th Th Th O O Th O O O O Th O O", "tags": "100000110010011000101101101111001010101110010001001100001110001000001010212211122222122112221212211112211111122111121221112122222222221111221111111111111111111111111111", "positions_angstrom": [[8.55, 9.337, 9.729], [5.124, 1.172, 6.319], [5.323, 3.706, 8.657], [8.865, 1.651, 6.022], [7.66, 2.62, 6.541], [10.136, 1.412, 6.992], [7.488, 1.694, 16.221], [0.135, 7.632, 13.299], [8.237, 4.099, 6.288], [4.528, 6.225, 8.663], [1.064, 4.649, 11.723], [8.641, 9.618, 8.149], [7.549, 8.554, 5.297], [2.241, 5.113, 14.962], [3.046, 3.01, 12.15], [0.167, 6.698, 8.683], [8.772, 8.165, 7.447], [3.753, 8.69, 9.124], [2.478, 9.61, 9.257], [9.89, 0.076, 7.87], [1.373, 2.669, 10.031], [7.754, 1.243, 12.229], [0.75, 8.021, 7.887], [10.115, 7.979, 14.839], [9.34, 1.17, 11.877], [2.434, 0.303, 8.183], [5.74, 8.401, 11.461], [8.516, 8.198, 14.642], [2.195, 3.681, 10.993], [3.263, 4.512, 10.073], [5.025, 7.752, 8.707], [9.002, 6.321, 5.478], [6.021, 1.859, 10.395], [10.246, 2.674, 8.02], [10.007, 4.12, 11.92], [6.013, 2.256, 8.854], [7.511, 9.555, 17.253], [3.163, 4.462, 7.26], [10.292, 2.662, 9.631], [2.811, 5.763, 13.602], [5.739, 10.026, 11.576], [3.552, 1.296, 5.939], [1.809, 5.321, 6.957], [2.366, 5.993, 16.317], [9.44, 5.14, 6.507], [1.423, 5.681, 8.51], [2.34, 0.419, 6.573], [2.003, 9.707, 15.205], [8.935, 7.883, 5.838], [7.305, 10.165, 7.424], [1.709, 9.422, 10.578], [5.37, 1.789, 12.975], [4.047, 4.688, 8.652], [1.264, 8.144, 6.338], [5.156, 1.198, 7.957], [0.493, 4.634, 6.237], [6.07, 8.011, 9.882], [6.193, 1.055, 11.82], [9.836, 10.239, 12.362], [9.471, 5.82, 7.984], [0.996, 1.225, 6.167], [10.416, 8.448, 5.434], [0.342, 9.379, 15.394], [2.024, 6.709, 6.091], [6.22, 2.295, 5.829], [6.49, 9.203, 6.376], [7.465, 2.416, 8.145], [5.609, 8.139, 7.232], [10.425, 7.08, 10.221], [2.268, 9.375, 6.05], [9.617, 1.352, 10.282], [5.518, 10.246, 5.641], [4.467, 5.039, 24.653], [3.26, 6.521, 19.007], [6.951, 10.288, 22.885], [8.426, 3.288, 24.272], [7.09, 8.462, 19.067], [8.115, 9.786, 20.096], [9.976, 2.55, 12.569], [1.701, 3.285, 22.886], [4.469, 8.537, 24.65], [6.948, 3.289, 22.89], [9.674, 3.297, 22.685], [4.469, 1.538, 24.65], [2.731, 9.303, 16.603], [5.836, 5.039, 23.18], [4.426, 10.29, 22.693], [9.095, 4.942, 12.914], [9.262, 1.697, 19.15], [1.701, 6.785, 22.889], [2.027, 1.533, 24.7], [9.721, 1.54, 24.638], [1.594, 3.763, 17.628], [0.588, 5.036, 23.171], [5.594, 6.413, 16.05], [7.281, 8.54, 24.701], [2.026, 5.033, 24.701], [0.351, 1.644, 21.059], [5.81, 8.506, 20.973], [5.621, 1.495, 20.95], [1.6, 2.372, 15.824], [0.591, 8.534, 23.169], [4.423, 6.79, 22.694], [10.139, 2.013, 15.499], [8.845, 4.717, 16.716], [3.766, 1.904, 17.087], [9.657, 3.298, 20.465], [1.17, 1.262, 17.44], [6.934, 7.913, 15.854], [0.591, 1.534, 23.168], [7.282, 1.537, 24.7], [0.388, 4.924, 21.106], [8.264, 6.853, 19.971], [9.899, 10.389, 20.48], [5.732, 3.4, 20.245], [2.027, 8.536, 24.7], [0.355, 8.533, 20.973], [6.95, 6.788, 22.89], [1.704, 10.286, 22.883], [2.62, 2.185, 18.631], [3.899, 3.532, 19.386], [3.299, 8.585, 20.556], [9.72, 5.041, 24.646], [0.346, 5.39, 17.218], [9.721, 8.537, 24.641], [8.427, 6.786, 24.273], [4.421, 3.294, 22.695], [9.674, 6.789, 22.684], [7.279, 5.038, 24.703], [3.172, 3.284, 24.279], [8.427, 10.287, 24.27], [5.838, 1.538, 23.178], [9.677, 10.289, 22.684], [3.174, 10.284, 24.276], [5.408, 9.825, 18.725], [7.788, 5.337, 18.508], [2.94, 0.478, 19.63], [4.53, 6.908, 20.54], [3.173, 6.784, 24.279], [5.839, 8.539, 23.178], [4.571, 10.232, 20.547], [5.454, 5.139, 21.108], [0.599, 6.896, 18.63], [10.146, 6.667, 20.439], [10.42, 6.821, 15.872], [6.483, 4.032, 14.408], [7.769, 3.882, 20.296], [4.357, 5.296, 17.469], [2.498, 8.81, 13.948], [5.617, 0.509, 16.673], [2.202, 7.573, 12.264], [9.546, 3.921, 10.35], [2.214, 0.769, 14.845], [5.664, 9.352, 15.372], [6.211, 4.059, 18.286], [4.712, 3.861, 13.297], [2.057, 8.68, 18.641], [9.021, 8.289, 11.623], [7.821, 7.141, 17.518], [0.059, 9.756, 18.686], [8.587, 3.57, 14.836], [4.317, 7.745, 11.82], [5.817, 6.7, 18.957], [0.796, 4.336, 15.103], [9.742, 4.809, 18.975], [9.392, 0.627, 17.178], [3.275, 3.798, 15.16], [6.968, 7.804, 12.286]]}, "structure_after_r2SCAN": {"cell_angstrom": [10.5, 10.5, 30.0], "elements": "O Si O O Si Si O O O O O Si O Si O Si O O Si O O O O Si Si O Si O Si O Si O O O Si Si O O Si O O O Si O Si O Si Si Si O O O Si Si O O O Si O O O O O O O Si O O O O O O O O O Hf Hf O O O O O O O O Hf O O O O O O O Hf O O O O O O Hf Hf O O O O Hf O Hf Hf O O O Hf Hf O O O O Hf O O O Hf O Hf O O O Hf Hf Hf O Hf O Hf O Hf Hf Hf Hf O O Hf O O O Th O Th Th O O O O Th Th Th O O Th O O O O Th O O", "tags": "100000110010011000101101101111001010101110010001001100001110001000001010212211122222122112221212211112211111122111121221112122222222221111221111111111111111111111111111", "positions_angstrom": [[8.594, 9.379, 9.733], [5.124, 1.172, 6.319], [5.323, 3.706, 8.657], [8.865, 1.651, 6.022], [7.66, 2.62, 6.541], [10.136, 1.412, 6.992], [7.861, 1.782, 16.017], [0.552, 7.741, 13.172], [8.237, 4.099, 6.288], [4.528, 6.225, 8.663], [1.121, 4.676, 11.712], [8.641, 9.618, 8.149], [7.549, 8.554, 5.297], [2.62, 5.249, 14.776], [3.086, 2.972, 12.125], [0.167, 6.698, 8.683], [8.772, 8.165, 7.447], [3.753, 8.69, 9.124], [2.48, 9.62, 9.249], [9.89, 0.076, 7.87], [1.393, 2.7, 10.017], [7.797, 1.073, 12.166], [0.75, 8.021, 7.887], [10.553, 8.14, 14.696], [9.382, 1.25, 11.855], [2.434, 0.303, 8.183], [5.959, 8.369, 11.359], [8.97, 8.386, 14.393], [2.222, 3.68, 11.008], [3.292, 4.516, 10.08], [5.025, 7.752, 8.707], [9.002, 6.321, 5.478], [6.04, 1.877, 10.404], [10.246, 2.674, 8.02], [10.03, 4.265, 11.864], [6.013, 2.256, 8.854], [7.899, 9.656, 16.923], [3.163, 4.462, 7.26], [10.312, 2.733, 9.622], [3.122, 5.796, 13.349], [5.71, 9.982, 11.458], [3.552, 1.296, 5.939], [1.809, 5.321, 6.957], [2.815, 6.195, 16.063], [9.44, 5.14, 6.507], [1.423, 5.681, 8.51], [2.34, 0.419, 6.573], [2.474, 9.891, 14.981], [8.935, 7.883, 5.838], [7.305, 10.165, 7.424], [1.693, 9.426, 10.554], [5.432, 1.7, 12.953], [4.047, 4.688, 8.652], [1.264, 8.144, 6.338], [5.156, 1.198, 7.957], [0.493, 4.634, 6.237], [6.182, 8.03, 9.76], [6.225, 0.972, 11.785], [10.072, 10.428, 12.375], [9.471, 5.82, 7.984], [0.996, 1.225, 6.167], [10.416, 8.448, 5.434], [0.82, 9.521, 15.224], [2.024, 6.709, 6.091], [6.22, 2.295, 5.829], [6.49, 9.203, 6.376], [7.465, 2.416, 8.145], [5.609, 8.139, 7.232], [10.465, 7.077, 10.211], [2.268, 9.375, 6.05], [9.588, 1.451, 10.256], [5.518, 10.246, 5.641], [5.045, 5.131, 24.35], [3.784, 6.624, 18.714], [7.53, 10.38, 22.582], [9.004, 3.381, 23.969], [7.572, 8.563, 18.774], [8.671, 9.896, 19.702], [9.881, 2.692, 12.515], [2.28, 3.377, 22.584], [5.047, 8.629, 24.347], [7.527, 3.382, 22.587], [10.252, 3.389, 22.382], [5.048, 1.63, 24.347], [3.283, 9.542, 16.347], [6.415, 5.131, 22.877], [5.005, 10.382, 22.39], [9.174, 5.13, 12.856], [9.733, 1.779, 18.926], [2.28, 6.877, 22.586], [2.605, 1.625, 24.397], [10.3, 1.633, 24.336], [2.1, 3.944, 17.412], [1.166, 5.128, 22.869], [6.091, 6.453, 15.803], [7.859, 8.632, 24.398], [2.604, 5.125, 24.399], [0.926, 1.751, 20.739], [6.353, 8.603, 20.664], [6.163, 1.561, 20.65], [1.948, 2.537, 15.633], [1.169, 8.626, 22.866], [5.001, 6.883, 22.391], [10.48, 2.166, 15.337], [9.228, 4.844, 16.528], [4.231, 2.064, 16.888], [10.157, 3.404, 20.194], [1.574, 1.465, 17.246], [7.363, 7.998, 15.584], [1.17, 1.627, 22.866], [7.86, 1.63, 24.397], [0.926, 5.022, 20.814], [8.747, 6.976, 19.722], [10.442, 10.491, 20.194], [6.204, 3.48, 19.986], [2.605, 8.629, 24.397], [0.905, 8.631, 20.674], [7.529, 6.88, 22.587], [2.282, 10.378, 22.58], [3.068, 2.297, 18.43], [4.358, 3.646, 19.17], [3.829, 8.667, 20.296], [10.298, 5.133, 24.343], [0.764, 5.51, 17.018], [10.3, 8.629, 24.338], [9.006, 6.879, 23.97], [5.0, 3.386, 22.392], [10.252, 6.882, 22.381], [7.858, 5.13, 24.4], [3.75, 3.376, 23.976], [9.006, 10.379, 23.967], [6.417, 1.63, 22.875], [10.255, 10.381, 22.381], [3.752, 10.377, 23.973], [5.836, 9.868, 18.416], [8.202, 5.468, 18.284], [3.45, 0.564, 19.349], [5.065, 6.994, 20.25], [3.752, 6.876, 23.976], [6.418, 8.631, 22.875], [5.072, 10.326, 20.26], [6.021, 5.245, 20.816], [1.102, 7.01, 18.392], [10.628, 6.762, 20.179], [10.801, 6.992, 15.733], [6.623, 3.936, 14.229], [8.258, 3.944, 20.013], [4.79, 5.31, 17.197], [2.93, 8.984, 13.718], [5.931, 0.54, 16.371], [2.532, 7.634, 12.129], [9.6, 4.038, 10.288], [2.604, 0.96, 14.63], [6.065, 9.381, 15.052], [6.652, 4.147, 18.028], [4.912, 3.852, 13.045], [2.577, 8.746, 18.394], [9.299, 8.443, 11.661], [8.304, 7.276, 17.253], [0.614, 9.878, 18.399], [8.733, 3.59, 14.79], [4.651, 7.513, 11.714], [6.334, 6.76, 18.671], [1.177, 4.508, 14.953], [10.197, 4.955, 18.747], [9.8, 0.687, 16.973], [3.653, 3.945, 14.985], [7.233, 7.917, 12.193]]}, "run_times": ["melt and quench of 2 cells with the learned potential PET-MAD, 64 runs (168 atoms): 2,776 to 5,001 s each on 4 vCPUs (AMD EPYC, Intel Xeon).", "r²SCAN relaxation, 127 runs (168 atoms): 162 to 802 s each on 16 vCPUs (AMD EPYC, Intel Xeon).", "HSE06 single point, 4 runs (168 atoms): 509 to 933 s each on 16 vCPUs (AMD EPYC, Intel Xeon)."]}